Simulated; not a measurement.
{"formula": "BaP3", "space_group": "C2/m", "property": "point defect", "of": {"defect": "Ge on P's site", "site": ["P", "4i", 0.4079, 0, 0.0194]}, "method": {"name": "HSE06 supercell at one k-point, with the atoms held where r²SCAN+rVV10 left them after a search in PBEsol, and corrected for its size", "program": "VASP 6.6.1, with our DFT code for the band gap and the permittivities, and pydefect 0.10.1 for the correction", "known_error": "Only two deep acceptors' levels were checked, which were 0.06 and 0.13 eV deeper than measured."}, "notes": ["Charges from +1 to −1 were calculated, in a supercell of 48 atoms whose images lie 9.5 Å apart. There, at one mean-value k-point, away from Γ, VASP relaxed seven defect structures with PBEsol, and then, with r²SCAN+rVV10, the best at each charge that the defect held. A relaxation stops, often at its first step in the second functional, once it is predicted to gain under 4 meV more in the first or 8 meV in the second, and that gain is counted. One that runs out of steps may have up to 50 meV left. The size correction (after Kumagai and Oba) uses a static permittivity of 12.2 to 15.1 by axis. Of two sites it is on the one that is lowest at a charge of −1, by 0.50 eV in PBEsol. Its other charges were started only there, and on another site its levels may differ.", "Only the nearest neighbours are listed, so longer bonds may be left out."], "caution": "Some of these results are doubtful; see the notes after them.", "structure": {"cell": {"a": 11.673, "b": 7.664, "c": 4.764, "beta": 112.63}, "sites": [["Ba", "4i", 0.1729, 0, 0.3139], ["P", "4i", 0.4079, 0, 0.0194], ["P", "8j", 0.0839, 0.2669, 0.7095]], "relaxed_in": "r²SCAN+rVV10", "starting_structure": "a calculated one from the Materials Project"}, "values": {"host_band_gap_eV": 1.17, "stable_charges": [1, 0, -1], "transition_levels": [{"charges": "+1/0", "above_valence_band_eV": 0.03, "below_conduction_band_eV": 1.14}, {"charges": "0/-1", "above_valence_band_eV": 0.41, "below_conduction_band_eV": 0.76}]}, "ground_state": {"method": "r²SCAN+rVV10", "program": "our DFT code", "energy_above_hull_meV_per_atom": 0, "magnetic_order": "none"}, "notes_on_the_results": {"notes": ["VASP then ran HSE06 on four of the defect's structures and on the perfect cell, with the atoms held. Those are the states that were stable in r²SCAN or might become so, and the hybrid hasn't tested any other charge. The valence-band top is the perfect cell's highest level, moved by r²SCAN's step from its k-point to the true top, and the gap of 1.2 eV is HSE06's by our DFT code.", "As the Fermi level rises through the gap, the defect's charge goes from +1 to 0, then −1. (+1/0) lies 0.03 eV above the valence-band top and 1.14 eV below the conduction-band bottom. (0/−1) lies 0.41 eV above the valence-band top and 0.76 eV below the conduction-band bottom.", "Counting from the valence-band top, the study from r²SCAN+rVV10's energies, in the same gap, has (+1/0) at 0.17 eV; (0/−1) at 0.48 eV.", "At a charge of −1, it has 3 P at 2.37 Å, where P had 3 P at 2.19 to 2.23 Å. At a charge of 0, with one unpaired electron and 35% of the atoms' spin on one Ge, it has 3 P at 2.35 Å, where P had 3 P at 2.19 to 2.23 Å. At a charge of +1, it has 3 P at 2.33 to 2.36 Å, where P had 3 P at 2.19 to 2.23 Å.", "The level (+1/0) lies so near the valence-band top that the charge +1 may not be stable.", "The remaining notes are on the crystal's structure and ground state.", "At its size, the gap in r²SCAN+rVV10 is typically 20 to 40% too narrow, by our tests, and can be under half the real one."]}, "run_times": {"this_property": ["Our DFT code, r²SCAN single point, 2 runs (8 atoms): 3 s (45 k-points) and 5 s (192 k-points) on 4 vCPUs (AMD EPYC).", "Our DFT code, r²SCAN single point with band energies (8 atoms, 120 k-points, bands at 188 k-points): 5 s on 16 vCPUs (AMD EPYC).", "Our DFT code, r²SCAN single point with band energies, 4 runs (8 atoms): from 4 s (120 k-points, bands at 17 k-points) to 5 s (96 k-points, bands at 4 k-points) on 4 vCPUs (AMD EPYC), summing to 19 s.", "Our DFT code, HSE06 single point with band energies (8 atoms, 90 k-points, bands at 4 k-points): 1.9 min on 16 vCPUs (Intel Xeon).", "Our DFT code, r²SCAN DFPT Γ-point phonons, permittivity and Born charges with their ground state (8 atoms, 120 k-points, further k-points of its own for the field's response): 40 s on 16 vCPUs (Intel Xeon).", "pydefect, finite-size charge corrections, 27 runs: 2 to 4 s each on 4 vCPUs (AMD EPYC), summing to 81 s.", "Its runs, timed or not, include those on the perfect crystal, and the semilocal search for the defect's structures."]}}